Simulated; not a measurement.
{"formula": "CeHTe", "space_group": "P-6m2", "property": "magnetic ground state among collinear orders", "method": {"name": "r²SCAN", "program": "dft", "known_error": "On compounds of Ce, Yb and the actinides in our tests, it told rightly whether a magnet has a net moment or is an antiferromagnet in 29 of 41, and gave moments to 30 of 43 that have no magnetic order. Its competing phases and elements may have used any of our builds. Put on one zero, their energies agreed within 0.13 meV per atom in nine of ten, but about one magnetic run in fifty ended in another state."}, "notes": ["The moments are spins alone, and a site's is that within a sphere whose radius is about 0.4 of its atom's shortest bond.", "The values with spin–orbit coupling rest on a further run, with no atom moved and the spins started along c. All the others leave it out. A small change in Ce's spin doesn't show that the coupling matters little.", "r²SCAN leaves the 4f electron of trivalent Ce at the Fermi level, which can make an insulator a metal. A partly filled 4f shell has several states in r²SCAN, and a calculation can end in one that is up to 0.1 eV per atom above the lowest.", "Beside the open 4f shell of trivalent Ce, Eu or Yb, the gap in r²SCAN usually opens at the 4f levels, and was 4 to 8 times too narrow in our tests on five oxides.", "The moment on Ce is the spin alone, without the orbital moment, which opposes the spin and is usually larger."], "caution": "Some of these results are doubtful; see the notes after them.", "structure": {"cell": {"a": 4.183, "c": 4.402}, "sites": [["Ce", "1a", 0, 0, 0], ["H", "1c", "1/3", "2/3", 0], ["Te", "1f", "2/3", "1/3", 0.5]], "relaxed_in": "r²SCAN", "starting_structure": "a calculated one from the Alexandria database"}, "values": {"magnetic_order": "antiferromagnetic", "kind_of_order_is_decided_in_this_method": false, "net_moment_μB_per_formula_unit": 0.0, "site_moments_μB": {"Ce": [0.94, -0.94]}, "with_spin_orbit": {"sizes_of_spin_moments_μB": {"Ce": 0.93}}, "without_it_on_the_same_k_points": {"sizes_of_spin_moments_μB": {"Ce": 0.94}}, "list_of_orders": [{"order": "the ground state's order (spins opposed in 2/3 of the Ce–Ce pairs at 4.17 Å, none at 4.41 Å, 2/3 at 6.07 Å and 1/3 at 7.23 Å)", "energy_meV_per_magnetic_atom": -132}, {"order": "spins opposed in 2/3 of the Ce–Ce pairs at 4.17 Å, all at 4.41 Å, 1/3 at 6.07 Å and 1/3 at 7.23 Å", "energy_meV_per_magnetic_atom": -131}, {"order": "spins opposed in 2/3 of the Ce–Ce pairs at 4.17 Å, all at 4.41 Å, 1/3 at 6.07 Å and 2/3 at 7.23 Å", "energy_meV_per_magnetic_atom": -6.8}, {"order": "spins opposed in 2/3 of the Ce–Ce pairs at 4.17 Å, none at 4.41 Å, 2/3 at 6.07 Å and 2/3 at 7.23 Å", "energy_meV_per_magnetic_atom": -6.7}, {"order": "parallel spins", "energy_meV_per_magnetic_atom": 0}]}, "ground_state": {"method": "r²SCAN", "program": "dft", "energy_above_hull_meV_per_atom": 0}, "notes_on_the_results": {"notes": ["By their coarse meshes of k-points, the list's energies can be several meV off.", "Learned potentials relaxed some other structures of this formula and put them higher, and DFT didn't calculate them, so one may still be lower.", "The magnetic order is undecided, since the states that were compared may fill their orbitals differently. The values are for the one that ends lowest. Spins are opposed in 2/3 of the Ce–Ce pairs at 4.18 Å and in none at 4.40 Å. The spins form (110) layers 2.1 Å apart, two up and two down.", "This is the lowest state found from seven collinear starts. The list's distances and energies, per Ce, are from rougher runs with fewer k-points, on the structure relaxed from parallel spins. With the two compared states relaxed and with the full k-points, this state lies 133 meV per Ce below parallel spins. The list leaves out further states, from +1.2 up. In the list, the state at −6.7 is a metal.", "In our runs on such 4f spins, the parallel order and the best opposed one mostly lie within a few meV, so a difference this large probably comes from another filling of the 4f orbitals. So the order is in doubt."]}}